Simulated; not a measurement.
{"formula": "Hf3ZrAl8", "space_group": "R3m", "property": "optical response and colour of a metal", "method": {"name": "r²SCAN", "program": "dft", "known_error": "In our tests on 21 metals, its reflectance near 633 nm missed the measured one by 4 percentage points in the median, but by 19 to 28 in copper, TiN and AuAl₂, and in an earlier test by 38 in VN."}, "notes": ["The spectrum is that of independent particles, without local fields or spin–orbit coupling. The free electrons' damping isn't calculated, but taken as 0.1 eV. The transitions between bands are smeared by 0.1 eV, and their lifetimes, which would smooth peaks and dips, are left out.", "A reflectance is a flat surface's at normal incidence, and the colour is that of its mirror reflection in daylight. They and ε are means over polarisations. The film is free-standing and has that mean ε, and the sunlight is AM1.5G. The sphere is far smaller than the wavelength, and a value for a range is a mean over photon energy.", "The lowest plasmon is taken as the first energy at which ε₁ rises through zero with an ε₂ under 2, or under 5 if that zero is sharp. The strongest peak of energy loss can lie far higher. Over 8 eV ε₁ often grazes zero, so the plasmon can be many eV wide, and another zero could have counted. Its energy hasn't been tested against measurement."], "structure": {"cell": {"a": 5.269, "c": 25.788}, "sites": [["Hf", "3a", 0, 0, 0], ["Hf", "3a", 0, 0, 0.1249], ["Hf", "3a", 0, 0, 0.4993], ["Zr", "3a", 0, 0, 0.625], ["Al", "3a", 0, 0, 0.3124], ["Al", "3a", 0, 0, 0.8123], ["Al", "9b", 0.1665, 0.8335, 0.3958], ["Al", "9b", 0.1667, 0.8333, 0.8954]], "relaxed_in": "r²SCAN", "starting_structure": "a calculated one from the Alexandria database"}, "values": {"unscreened_plasma_energy_of_free_electrons_eV": 2.06, "polarisation_of_plasmon_and_onset": "none, as they are those of the mean ε", "lowest_plasmon_eV": 16.93, "interband_onset_eV": null, "reflectance_percent": {"450 nm": 59, "550 nm": 60, "633 nm": 59, "650 nm": 59}, "permittivity_at_633_nm": {"ε1": 5.0, "ε2": 32}, "interband_ε2": {"0.5 eV": 69, "0.75 eV": 46, "1 eV": 32, "1.25 eV": 30, "1.5 eV": 32, "2 eV": 31, "3 eV": 17, "5 eV": 12}, "colour_CIELAB": {"L*": 82, "a*": -1, "b*": 1, "C*": 1}, "sunlight_absorbed_by_an_opaque_piece_percent": 41, "daylight_through_a_10_nm_film_percent": 14, "width_of_hyperbolic_range_eV": 0.0, "absorption_of_a_small_sphere_in_water_um2_per_um3": {"400 to 700 nm": 11, "700 to 1350 nm": 3.5}, "mean_interband_ε2_from_800_to_2500_nm": 38}, "ground_state": {"method": "r²SCAN", "program": "dft", "energy_above_hull_meV_per_atom": 5, "magnetic_order": "none"}, "notes_on_the_results": {"notes": ["The mean ε₁ first rises through zero at 0.14 eV, but with an ε₂ of 251 that is too damped to count as a plasmon. The lowest zero that is sharp, or has little loss, is the plasmon at 16.93 eV.", "The mean ε₂ of the transitions between bands is already over 1 at 0.3 eV, the lowest energy that is looked at, so no onset is given. A clear window, in which it stays under 1 just above the plasmon, is looked for only where the plasmon lies under 5 eV.", "The absorption of a small sphere of it in water has no strong, clear peak between 0.5 and 5 eV, but rises to 44 μm² per μm³ by 5 eV. The sphere's plasmon needs ε₁ near −3.5 and a small ε₂."]}, "run_times": {"this_property": ["r²SCAN single point with independent-particle optics (12 atoms, 256 k-points, 140 bands, k·p interpolation between the k-points): 95 s on 4 vCPUs (AMD EPYC)."]}}